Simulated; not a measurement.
{"formula": "Ca2EuRuO6", "space_group": "Pc", "property": "electric field gradients and quadrupole couplings", "method": {"name": "r²SCAN", "program": "dft", "known_error": "In our tests on 74 crystals, none a known magnet or with a U, 83 quadrupole couplings lay typically 10% from the measured ones, but small ones can be far off, and in four salts with nearly degenerate d orbitals Fe's Mössbauer splittings were mostly 1.6 to 3 times too large."}, "notes": ["The gradients are for atoms at rest. Vzz is the tensor's principal value of largest size. A coupling is the size of eQVzz/h, for the isotope's tabulated quadrupole moment Q (Stone, IAEA, INDC(NDS)-0833, 2021). A site's number counts its element's sites in the structure's order.", "Spin–orbit coupling is left out, which can move the gradients at and beside Eu. In our tests it moved some heavy elements' by next to nothing, and Bi's in Bi₂Se₃ by over half.", "The gradients are those of the magnetic state, whose order, uneven filling of the orbitals or slight distortion can give a site a gradient or an asymmetry that the structure's symmetry forbids. Where it makes a site's atoms differ, the largest is given. An NQR line leaves out the hyperfine field of that order, which would split it.", "The remaining notes are on the crystal's structure and ground state.", "r²SCAN puts Eu's filled 4f levels too high, which narrows the gap of a compound of divalent Eu or closes it, and its volume can be 5% too small. It also binds trivalent Eu too weakly, by about 0.6 eV for each Eu atom beyond its usual error, in our test against measurement.", "Beside the open 4f shell of trivalent Ce, Eu or Yb, the gap in r²SCAN usually opens at the 4f levels, and was 4 to 8 times too narrow in our tests on five oxides.", "r²SCAN can choose the wrong magnetic order, or give one to a crystal that really has none."], "caution": "Some of these results are doubtful; see the notes after them.", "values": {"sites": {"Ca1": {"Vzz_1e21_V_per_m2": -2.82, "asymmetry": 0.69, "isotope": "43Ca", "quadrupole_coupling_size_MHz": 2.79, "highest_NQR_line_MHz": 0.567}, "Ca2": {"Vzz_1e21_V_per_m2": -1.5, "asymmetry": 0.34, "isotope": "43Ca", "quadrupole_coupling_size_MHz": 1.48, "highest_NQR_line_MHz": 0.314}, "Eu": {"Vzz_1e21_V_per_m2": null}, "Ru": {"Vzz_1e21_V_per_m2": -1.89, "asymmetry": 0.75, "isotope": "101Ru", "quadrupole_coupling_size_MHz": 21.1, "highest_NQR_line_MHz": 5.81}, "O1": {"Vzz_1e21_V_per_m2": 4.83, "asymmetry": 0.75, "Vzz_axis": "towards a neighbouring Ru", "isotope": "17O", "quadrupole_coupling_size_MHz": 2.99, "highest_NQR_line_MHz": 0.824}, "O2": {"Vzz_1e21_V_per_m2": 5.93, "asymmetry": 0.18, "Vzz_axis": "towards a neighbouring Ru", "isotope": "17O", "quadrupole_coupling_size_MHz": 3.67, "highest_NQR_line_MHz": 1.09}, "O3": {"Vzz_1e21_V_per_m2": 5.81, "asymmetry": 0.14, "Vzz_axis": "towards a neighbouring Ru", "isotope": "17O", "quadrupole_coupling_size_MHz": 3.6, "highest_NQR_line_MHz": 1.07}, "O4": {"Vzz_1e21_V_per_m2": 4.81, "asymmetry": 0.42, "Vzz_axis": "towards a neighbouring Ru", "isotope": "17O", "quadrupole_coupling_size_MHz": 2.98, "highest_NQR_line_MHz": 0.865}, "O5": {"Vzz_1e21_V_per_m2": 5.88, "asymmetry": 0.59, "Vzz_axis": "towards a neighbouring Ru", "isotope": "17O", "quadrupole_coupling_size_MHz": 3.64, "highest_NQR_line_MHz": 1.03}, "O6": {"Vzz_1e21_V_per_m2": 6.04, "asymmetry": 0.34, "Vzz_axis": "towards a neighbouring Ru", "isotope": "17O", "quadrupole_coupling_size_MHz": 3.74, "highest_NQR_line_MHz": 1.1}}}, "structure": {"cell": {"a": 5.521, "b": 5.844, "c": 9.726, "beta": 124.91}, "sites": [["Ca", "2a", 0, 0.19, 0], ["Ca", "2a", 0.2637, 0.2452, 0.7455], ["Eu", "2a", 0.5224, 0.3136, 0.4853], ["Ru", "2a", 0.766, 0.248, 0.2461], ["O", "2a", 0.0037, 0.4278, 0.1977], ["O", "2a", 0.1142, 0.193, 0.4748], ["O", "2a", 0.4217, 0.3063, 0.0198], ["O", "2a", 0.5316, 0.0732, 0.3012], ["O", "2a", 0.6634, 0.4765, 0.8195], ["O", "2a", 0.8589, 0.0322, 0.6746]], "relaxed_in": "r²SCAN", "starting_structure": "a guess, made by putting other elements into another crystal's structure, and relaxing or resizing it with learned potentials"}, "ground_state": {"method": "r²SCAN", "program": "dft", "energy_above_hull_meV_per_atom": 2, "magnetic_order": "antiferromagnetic"}, "notes_on_the_results": {"notes": ["In 10²¹ V/m², Vzz comes out as −12.1 (asymmetry 0.96) at Eu. That isn't given as a value, since the f shell isn't half full, and this calculation can't be relied on for which of its orbitals are filled.", "By Löwdin's projections, O2's p orbital along the axis of Vzz holds 1.55 electrons, and the two across it 1.70 each on average; O5's p orbital along the axis of Vzz holds 1.55 electrons, and the two across it 1.70 each on average; O6's p orbital along the axis of Vzz holds 1.55 electrons, and the two across it 1.70 each on average. These counts move charge from anions to cations, so they compare only between sites with like neighbours, and to about 0.03 electron. In our tests an imbalance of under 0.2 electron followed the gradient poorly.", "Where the asymmetry is near 1, Vzz's sign and axis say little.", "The remaining notes are on the crystal's structure and ground state.", "Its Eu has a moment of about 6 μB, which marks it as trivalent, or nearly so. The real trivalent ion has no moment in its ground state, since its orbital moment, which is left out here, cancels its spin. r²SCAN also puts its one empty majority-spin 4f level at or just above the Fermi level, which closes any real gap or makes it far too narrow.", "The ground state leaves out spin–orbit coupling, which is strong on Ru, and can change or remove the moments, and with them the order and any gap."]}, "run_times": {"this_property": ["r²SCAN single point with electric field gradients (40 atoms, 80 k-points, spin-polarised): 4.0 min on 16 vCPUs (Intel Xeon).", "r²SCAN single point (40 atoms, 80 k-points, spin-polarised): 10 min on 16 vCPUs (Intel Xeon).", "Together these used 3.7 vCPU-hours."]}}